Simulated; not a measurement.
{"formula": "SrMnSi4O10", "space_group": "P4/ncc", "property": "relaxed structure and formation energy", "method": {"name": "r²SCAN+U (U = 1.7 eV on Mn)", "program": "dft", "known_error": "On oxides and halides with a U in our tests, it missed measured formation enthalpies by 0.03 eV per atom and volumes by 1% on average. Its competing phases and elements may have used any of our builds. Put on one zero, their energies agreed within 0.13 meV per atom in nine of ten, but about one magnetic run in fifty ended in another state."}, "notes": ["A learned potential took the relaxation's first steps, and DFT finished it. No distortion of lower symmetry was looked for, except any that an order of spins or orbitals brings, so the crystal may be unstable against one.", "The hull is built from a list of measured and predicted phases of these elements, in the same method. Most of those were relaxed by a learned potential and then loosely by DFT, which in a few left the potential's cell as it was.", "The energies of the metals with a U, and of O₂, F₂ and Cl₂, each have a shift that is fitted to measured formation enthalpies.", "A label such as O1 counts that element's sites, in the structure's order.", "The formation energy is relative to fcc Sr (ferromagnetic in r²SCAN, unlike the real metal; the moments lower that metal by about 8 meV per Sr atom), Mn's fitted energy, diamond Si and O₂'s fitted energy.", "Our list of phases has no other structure of this formula, so none was compared.", "In our tests on oxides of divalent Mn or Ni, the gap in r²SCAN with a U was mostly too narrow, by up to 1.8 eV.", "r²SCAN+U can choose the wrong magnetic order, or give one to a crystal that really has none."], "caution": "Some of these results are doubtful; see the notes after them.", "values": {"formation_energy_eV_per_atom": -3.041, "energy_above_hull_meV_per_atom": 27, "band_gap_eV": 2.67, "gap_is_direct": true, "least_direct_gap_eV": 2.67, "density_g_per_cm3": 3.11, "volume_Å3_per_atom": 13.84, "magnetic_order": "antiferromagnetic", "kind_of_order_is_decided_in_this_method": false, "net_moment_μB_per_formula_unit": 0.0, "dimensions_of_bonding": 3, "is_polar": false, "nearest_neighbours_Å": {"Si–O": 1.59, "Mn–O": 2.06, "Sr–O": 2.51}, "neighbours": {"Sr": "8 O (4 at 2.51 and 4 at 2.83 Å)", "Mn": "4 O at 2.06 Å [MnO₄ square]", "Si": "4 O at 1.59 to 1.64 Å [SiO₄ tetrahedron, angles 105 to 113°]", "O1": "2 Si at 1.61 Å (177° apart)", "O2": "2 Si at 1.63 and 1.64 Å (151° apart) and 1 Sr at 2.83 Å", "O3": "1 Si at 1.59 Å, 1 Mn at 2.06 Å (Si–O–Mn 131°) and 1 Sr at 2.51 Å"}, "shortest_distances_of_other_pairs_Å": {"Si–Si": 3.17, "Sr–Si": 3.32, "Mn–Si": 3.32, "Sr–Mn": 3.98}, "lowest_mixture_of_other_formulas": [{"formula": "SrMnSi2O6", "space_group": "C2/c", "share_of_atoms": 0.625, "formation_energy_eV_per_atom": -3.037, "structure_is_by_analogy": true}, {"formula": "SiO2", "space_group": "P3_221", "share_of_atoms": 0.375, "formation_energy_eV_per_atom": -3.12, "structure_is_from": "the Materials Project"}], "energy_above_that_mixture_meV_per_atom": 27}, "structure": {"origin_choice": 2, "cell": {"a": 7.552, "c": 15.528}, "sites": [["Sr", "4b", 0.75, 0.25, 0], ["Mn", "4c", 0.25, 0.25, 0.0817], ["Si", "16g", 0.0092, 0.0764, 0.3496], ["O", "8f", 0.5382, 0.4618, 0.25], ["O", "16g", 0.0053, 0.2098, 0.868], ["O", "16g", -0.0052, 0.6297, 0.415]], "relaxed_in": "r²SCAN+U (U = 1.7 eV on Mn)", "before_relaxation": {"source": "a guess, made by putting other elements into a known structure and scaling its cell", "space_group": "P4/ncc", "origin_choice": 2, "cell": {"a": 7.599, "c": 15.466}, "sites": [["Sr", "4b", 0.75, 0.25, 0], ["Mn", "4c", 0.25, 0.25, 0.0787], ["Si", "16g", 0.0031, 0.0814, 0.3519], ["O", "8f", 0.5423, 0.4577, 0.25], ["O", "16g", 0.0043, 0.2034, 0.8709], ["O", "16g", 0.0058, 0.6429, 0.4177]]}}, "notes_on_the_results": {"notes": ["The lowest orders that were compared lie within 1 meV per magnetic atom of each other, so in this method the crystal would order only below about 10 K, if at all, unless other pairs of spins couple more strongly.", "Through its 8 O, Sr shares edges with 4 Si, and corners with 4 Mn and 4 Si. Through its 4 O, Mn shares corners with 4 Sr and 4 Si. Through its 4 O, Si shares an edge with 1 Sr, and corners with 1 Sr, 1 Mn and 3 Si (Si–O–Si 151 to 177°).", "The magnetic order is undecided, since the lowest states are too close to rank with confidence.", "The gap depends on the order: in r²SCAN+U and on the same k-points, another state, with a net moment of 5.0 μB per formula unit, has a gap that is 0.13 eV narrower.", "Occupations of the d shells' natural orbitals, out of 1 for each spin, with U = 1.7 eV on Mn: Mn, majority 1.00 × 3, 0.99, 0.96 and minority 0.12, 0.04, 0.03 × 3.", "The band gap is direct, at Γ."]}, "run_times": {"relaxation_and_ground_state": ["The learned potential PET-OMat, first guess at the structure, which DFT may not use (64 atoms): 15 s on 4 vCPUs (AMD EPYC).", "r²SCAN+U single point, 9 runs (spin-polarised): from 14 s (64 atoms, 16 k-points, light settings) to 60 s (64 atoms, 75 k-points) on 16 vCPUs, summing to 4.0 min.", "r²SCAN+U relaxation (64 atoms, 18 k-points, spin-polarised, 6 steps): 34 s on 16 vCPUs (AMD EPYC).", "r²SCAN+U single point with band energies, 2 runs (64 atoms, 75 k-points, spin-polarised): 58 s (bands at 3 k-points) and 75 s (bands at 15 k-points) on 16 vCPUs (AMD EPYC).", "Together these used 1.8 vCPU-hours."]}}